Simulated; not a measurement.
{"formula": "C12H28N4O2P2", "space_group": "P-1", "property": "Bader charges", "method": {"name": "r²SCAN+rVV10, with Bader's analysis of the density", "program": "our DFT code", "known_error": "In our tests on over 100 crystals, our DFT code's and VASP's mean charges of an element differed by 0.01 e in the median, and by about 0.3 e at most, in perchlorates, where our DFT code's match a calculation with all the electrons."}, "notes": ["Sites are numbered by element in the order of the structure's list, and are given only where an element's atoms differ by 0.05 e or more.", "A Bader charge is not an oxidation state: in a salt it's usually smaller, and in an alloy it also counts how the atoms share the space.", "Our own script averages the atoms' charges, and gives any maximum of the density on a bond between two like atoms of a non-metal or metalloid to those atoms.", "The remaining notes are on the crystal's structure and ground state.", "In a crystal of molecules, the gap in r²SCAN+rVV10 was typically 35 to 45% narrower than by G₀W₀ in our tests."], "values": {"mean_charges_e": {"C": 0.1, "H": 0.04, "P": 3.53, "O": -1.53, "N": -1.58}, "charges_of_unlike_sites_e": {"C1": -0.65, "C2": 0.32, "C3": -0.08, "C4": 0.31, "C5": 0.33, "C6": 0.34, "H1": 0.06, "H2": -0.01, "H3": 0.08, "H4": 0.06, "H5": 0.03, "H6": 0.06, "H7": 0.08, "H8": 0.03, "H9": 0.01, "H10": 0.02, "H11": -0.01, "H12": 0.07, "H13": 0.02, "H14": 0.08}, "mean_basin_volumes_Å3": {"C": 10.2, "H": 6.6, "P": 3.8, "O": 17.9, "N": 11.9}}, "structure": {"cell": {"a": 6.137, "b": 8.088, "c": 8.578, "alpha": 74.47, "beta": 84.43, "gamma": 82.7}, "sites": [["C", "2i", 0.0559, 0.412, 0.0285], ["C", "2i", 0.0924, 0.9687, 0.2877], ["C", "2i", 0.131, 0.3125, 0.9281], ["C", "2i", 0.2689, 0.3846, 0.4778], ["C", "2i", 0.3853, 0.5429, 0.2042], ["C", "2i", 0.4461, 0.0876, 0.2502], ["H", "2i", 0.083, 0.998, 0.6884], ["H", "2i", 0.118, 0.9244, 0.176], ["H", "2i", 0.1136, 0.3571, 0.7986], ["H", "2i", 0.1507, 0.8632, 0.3893], ["H", "2i", 0.1447, 0.3033, 0.5458], ["H", "2i", 0.2115, 0.1836, 0.9741], ["H", "2i", 0.2581, 0.4994, 0.5235], ["H", "2i", 0.3499, 0.5733, 0.0771], ["H", "2i", 0.375, 0.6643, 0.2396], ["H", "2i", 0.4328, 0.3134, 0.4972], ["H", "2i", 0.4963, 0.0529, 0.1352], ["H", "2i", 0.4468, 0.5204, 0.7812], ["H", "2i", 0.5084, -0.0198, 0.3488], ["H", "2i", 0.5262, 0.2001, 0.2509], ["P", "2i", 0.0739, 0.3139, 0.2445], ["O", "2i", 0.1499, 0.6994, 0.6725], ["N", "2i", 0.2088, 0.1182, 0.2745], ["N", "2i", 0.2268, 0.4344, 0.306]], "relaxed_in": "r²SCAN+rVV10", "starting_structure": "a measured one from the Crystallography Open Database"}, "ground_state": {"method": "r²SCAN+rVV10", "program": "our DFT code", "energy_above_hull_meV_per_atom": 160, "magnetic_order": "none"}, "notes_on_the_results": {"notes": ["The remaining notes are on the crystal's structure and ground state.", "Its volume ends 8% smaller than in the measured structure from which it began. The calculation leaves out thermal and zero-point expansion."]}, "run_times": {"this_property": ["Our DFT code, r²SCAN+rVV10 single point with Bader charges (48 atoms, 96 k-points): 20 s on 16 vCPUs (AMD EPYC)."]}}